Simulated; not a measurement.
{"formula": "C16H13NO2", "space_group": "P-1", "property": "orbital make-up of the electronic states", "method": {"name": "r²SCAN+rVV10, with Löwdin's projections of the states", "program": "our DFT code", "known_error": "In our tests on 61 crystals, our DFT code and VASP agreed within 0.05 eV on a centre and 1 point on a share nine times in ten, but another choice of orbitals often changes a share by 10 to 60% of itself, and typically moves a centre by 0.1 eV, or by 0.3 for an early metal's d and 0.7 for a metal's p."}, "notes": ["Our DFT code projects the states on free atoms' orbitals, made orthogonal by Löwdin's method, and our own script averages over energy, so counts and shares are approximate.", "A shell's centre is the mean energy of the middle 80% of its filled states, over all its element's atoms, and its marks are the means around their 10% and 90% points. Its count includes its share of the bonds, so a formally empty shell has one too.", "Energies are from the valence-band top, and states are counted down to −12 eV. A shell may have gaps between its marks, so its centre is a mean and needn't be a level. Weight in a distant band can pull a mark far out, and the centre too.", "The shares of the highest filled and the lowest empty state are means over any states that are degenerate with them. Those within 0.3 eV can differ, since a flatter band nearby can outweigh that state.", "The rest of the states lies in shells that aren't named, such as most elements' outer s, or in no orbital, as between the atoms.", "The remaining notes are on the crystal's structure and ground state.", "In a crystal of molecules, the gap in r²SCAN+rVV10 was typically 35 to 45% narrower than by G₀W₀ in our tests."], "caution": "Some of these results are doubtful; see the notes after them.", "values": {"filled_shells": {"C 2p": {"electrons_per_atom": 2.8, "centre_eV": -5.45, "lower_mark_eV": -10.0, "upper_mark_eV": -1.5}, "H 1s": {"electrons_per_atom": 0.7, "centre_eV": -6.09, "lower_mark_eV": -10.1, "upper_mark_eV": -3.1}, "O 2p": {"electrons_per_atom": 4.3, "centre_eV": -5.6, "lower_mark_eV": -9.8, "upper_mark_eV": -1.8}, "N 2p": {"electrons_per_atom": 3.6, "centre_eV": -3.28, "lower_mark_eV": -8.5, "upper_mark_eV": -0.8}}, "shares_within_0.3_eV_of_the_valence_band_top_percent": {"C 2p": 55, "O 2p": 28, "N 2p": 9, "H 1s": 7, "the rest": 2}, "shares_within_0.3_eV_of_the_conduction_band_bottom_percent": {"C 2p": 67, "N 2p": 23, "H 1s": 3, "O 2p": 2, "the rest": 4}, "shares_of_the_highest_filled_state_percent": {"C 2p": 55, "O 2p": 27, "N 2p": 10, "H 1s": 6, "the rest": 2}, "shares_of_the_lowest_empty_state_percent": {"C 2p": 67, "N 2p": 22, "H 1s": 3, "O 2p": 3, "the rest": 5}}, "structure": {"cell": {"a": 8.116, "b": 8.141, "c": 10.026, "alpha": 107.81, "beta": 107.96, "gamma": 99.56}, "sites": [["C", "2i", -0.0007, 0.2184, 0.0066], ["C", "2i", 0.0516, 0.8292, 0.7692], ["C", "2i", 0.0399, 0.2779, 0.1626], ["C", "2i", 0.0921, 0.1766, 0.3728], ["C", "2i", 0.1018, 0.3207, 0.9578], ["C", "2i", 0.1748, 0.439, 0.2637], ["C", "2i", 0.2374, 0.4254, 0.8251], ["C", "2i", 0.2219, 0.4815, 0.4272], ["C", "2i", 0.2356, 0.4801, 0.0572], ["C", "2i", 0.2738, 0.5446, 0.21], ["C", "2i", 0.2835, 0.8195, 0.5115], ["C", "2i", 0.3183, 0.6682, 0.5397], ["C", "2i", 0.3671, 0.9906, 0.6251], ["C", "2i", 0.4403, 0.693, 0.6825], ["C", "2i", 0.4761, 0.1366, 0.2046], ["C", "2i", 0.4869, 0.0135, 0.7674], ["H", "2i", 0.0319, 0.1028, 0.4288], ["H", "2i", 0.1061, 0.9048, 0.0718], ["H", "2i", 0.1226, 0.9674, 0.8492], ["H", "2i", 0.1525, 0.7701, 0.7373], ["H", "2i", 0.1918, 0.1116, 0.3433], ["H", "2i", 0.1863, 0.4874, 0.745], ["H", "2i", 0.1869, 0.8031, 0.4024], ["H", "2i", 0.3411, 0.3639, 0.8024], ["H", "2i", 0.3365, 0.1063, 0.6019], ["H", "2i", 0.3788, 0.6683, 0.2873], ["H", "2i", 0.3829, 0.1211, 0.0942], ["H", "2i", 0.4492, 0.8536, 0.1434], ["H", "2i", 0.4675, 0.5756, 0.7032], ["O", "2i", 0.0907, 0.2884, 0.8137], ["O", "2i", 0.3116, 0.5556, 0.9776], ["N", "2i", 0.1884, 0.3603, 0.4809]], "relaxed_in": "r²SCAN+rVV10", "starting_structure": "a measured one from the Crystallography Open Database"}, "ground_state": {"method": "r²SCAN+rVV10", "program": "our DFT code", "energy_above_hull_meV_per_atom": 228, "magnetic_order": "none"}, "notes_on_the_results": {"notes": ["What a shell has below the lowest energy that is counted, as in the 2s bands of N, O and F, is left out, so its count can be short. That limit may run through a band here, so the marks and centres of C 2p and H 1s may depend on it.", "The remaining notes are on the crystal's structure and ground state.", "Its volume ends 8% smaller than in the measured structure from which it began. The calculation leaves out thermal and zero-point expansion."]}, "run_times": {"this_property": ["Our DFT code, r²SCAN+rVV10 single point with density of states (64 atoms, 48 k-points, 448-point k-mesh for the density of states): 9.2 min on 16 vCPUs (Intel Xeon)."]}}